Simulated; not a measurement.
{"formula": "C16H14MnN8", "space_group": "P2_1/c", "property": "refractive index and optical absorption", "method": {"name": "r²SCAN+rVV10 by independent particles, moved to HSE06's gap, without excitons, local fields, phonons or spin–orbit coupling", "program": "dft", "known_error": "We have no test on magnets, and in our tests on 54 other crystals with direct gaps over 1.2 eV, it missed the refractive index measured below the gap by 3% on average."}, "notes": ["In a magnet one shift for all transitions is crude, and those within an ion's own shell, which colour many such crystals, are missing. Local fields would lower the index and the absorption most for light polarised perpendicular to its chains.", "The onsets share the error of HSE06's gap. We have no test on such magnets, and in our tests on 44 magnetic insulators of 3d metals HSE06 missed the measured gap by 0.7 eV on average.", "The remaining notes are on the crystal's structure and ground state.", "Without a U, the gap in r²SCAN+rVV10 of a compound with moments on an open d shell can be several times too narrow.", "r²SCAN+rVV10 can choose the wrong magnetic order, or give one to a crystal that really has none."], "caution": "The crystal's structure or ground state is in some doubt; see the notes after the results.", "values": {"refractive_index_at_long_wavelengths": 1.7, "electronic_permittivity": 2.9, "refractive_index_at_589_nm": 1.73, "refractive_index_at_589_nm_by_polarisation": {"at 15° from a": 1.64, "along b": 1.72, "at 29° from c": 1.82}, "birefringence_at_long_wavelengths": 0.174, "birefringence_at_589_nm": 0.186, "abbe_number": 34, "onset_of_direct_absorption_at_1_per_μm_eV": 4.17, "onset_above_band_gap_eV": 0.26, "onset_of_direct_absorption_at_10_per_μm_eV": 6.14, "direct_absorption_at_589_nm_per_μm": 0, "efficiency_of_an_ideal_solar_cell_0.5_μm_thick_by_direct_absorption_percent": 0.0}, "structure": {"cell": {"a": 8.342, "b": 13.992, "c": 7.32, "beta": 103.71}, "sites": [["Mn", "2a", 0, 0, 0], ["C", "4e", 0.0877, 0.2185, -0.019], ["C", "4e", 0.1674, 0.5755, 0.9361], ["C", "4e", 0.2075, 0.595, 0.2521], ["C", "4e", 0.1743, 0.1968, 0.521], ["C", "4e", 0.3128, 0.1307, 0.1303], ["C", "4e", 0.3382, 0.1986, 0.6235], ["C", "4e", 0.4074, 0.2123, 0.1775], ["C", "4e", 0.435, 0.1086, 0.6739], ["N", "4e", 0.1166, 0.5406, 0.7887], ["N", "4e", 0.1949, 0.5785, 0.405], ["N", "4e", 0.1547, 0.1329, 0.0352], ["N", "4e", 0.2313, 0.6197, 0.0907], ["H", "4e", -0.0406, 0.218, 0.9043], ["H", "4e", 0.1153, 0.1296, 0.4715], ["H", "4e", 0.3637, 0.0602, 0.1705], ["H", "4e", 0.3789, 0.0642, 0.7651], ["H", "4e", 0.5654, 0.5668, 0.9525], ["H", "4e", 0.4377, 0.623, 0.7522], ["H", "4e", 0.4665, 0.7065, 0.2411]], "relaxed_in": "r²SCAN+rVV10", "starting_structure": "a measured one from the Crystallography Open Database"}, "ground_state": {"method": "r²SCAN+rVV10", "program": "dft", "energy_above_hull_meV_per_atom": 220, "magnetic_order": "antiferromagnetic"}, "notes_on_the_results": {"notes": ["Every transition is moved up by 1.69 eV, which makes the least direct gap 3.93 eV, as in HSE06. That is also its band gap, to within 0.02 eV.", "The transition across r²SCAN+rVV10's least direct gap is forbidden or nearly so: its Kane energy 2|p|²/m is under 0.01 eV. The first transition at that point whose mean Kane energy is 1 eV or more lies 2.34 eV higher.", "Some polarisation reaches 1 per μm at 4.15 eV, and each has done so by 5.19 eV. But they don't all reach it at once until 5.66 eV.", "Up to 11 eV, the mean ε₂, smoothed by 0.1 eV, has peaks of 5.9 at 7.3 eV, 3.9 at 7.8 eV, 2.2 at 8.5 eV and 1.6 at 10.6 eV.", "The remaining notes are on the crystal's structure and ground state.", "The crystal's relaxation moved far from the starting structure.", "Its volume ends 8% smaller and its cell's a ends 12% shorter than in the measured structure from which it began. The calculation leaves out thermal and zero-point expansion.", "The spins lie 7.3 Å or more apart and hardly couple, so they would be paramagnetic at all but the lowest temperatures."]}, "run_times": {"this_property": ["HSE06 single point with band energies (156 atoms, 4 k-points, bands at 1 k-point, spin-polarised): 2.2 min on 32 vCPUs (AMD EPYC).", "r²SCAN+rVV10 single point with independent-particle optics (156 atoms, 24 k-points, 12-point k-mesh for the optics, 675 bands, k·p interpolation between the k-points, spin-polarised): 7.6 min on 16 vCPUs (AMD EPYC).", "r²SCAN+rVV10 single point with independent-particle optics (156 atoms, 24 k-points, 1 k-point for the optics, 223 empty bands, spin-polarised): 22 min on 16 vCPUs (AMD EPYC).", "Together these used 9.2 vCPU-hours."]}}